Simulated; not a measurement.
{"formula": "Na4Ga3Si3O12Br", "space_group": "P-43n", "property": "phonon spectrum", "method": {"name": "harmonic phonons by finite displacements in r²SCAN", "program": "The DFT code for the forces and phonopy 4.13 for the interpolation, with our own scripts for the force constants and sums", "known_error": "In our tests of r²SCAN on insulators without moments, the highest optical frequency at Γ, without any longitudinal shift, was typically 1.3% from the measured one (91 crystals) and the entropy at 298 K 1.2% (62), with nine in ten within about 6 and 4%, but one soft polar mode was 30% too low."}, "notes": ["The force constants are from frozen waves at 4 distinct wavevectors, on a superlattice that is at least 18 Å across.", "The LO–TO splitting is from Born charges and ε∞ found by perturbation theory with r²SCAN.", "The sums over the modes are given whether or not the crystal survives to each temperature, and leave out anharmonicity and thermal expansion.", "An instability between the calculated wavevectors could be missed, as could a weak one to a uniform strain.", "The Debye temperature is that of a Debye spectrum with the same mean frequency, and can lie far from the usual one, which rests on the sound waves.", "The dispersion's lines are in the reciprocal axes of the conventional cell, and run from Γ up to the wave that doubles the primitive cell. A point with * is interpolated, which is least sure for the lowest branches, and can make a real mode imaginary. At ζ = 0 the longitudinal modes have their shift for that direction. Only the lowest and the highest modes are listed, and … stands for the rest.", "The remaining notes are on the crystal's structure and ground state.", "The gap in r²SCAN is typically 20 to 30% too narrow, by our tests."], "values": {"has_imaginary_modes": false, "highest_frequency_cm-1": 1055, "optical_frequencies_at_gamma_cm-1": [54, 54, 54, 67, 67, 67, 80, 80, 80, 89, 89, 89, 105, 105, 105, 115, 115, 115, 120, 120, 143, 143, 143, 145, 156, 156, 156, 176, 176, 176, 176, 179, 179, 179, 185, 185, 185, 186, 186, 195, 195, 195, 204, 207, 207, 207, 209, 209, 209, 229, 229, 230, 230, 230, 246, 246, 246, 258, 258, 258, 262, 271, 271, 293, 293, 293, 313, 313, 317, 332, 332, 332, 344, 344, 344, 346, 346, 346, 353, 353, 353, 452, 452, 452, 470, 473, 473, 475, 475, 475, 485, 485, 494, 541, 541, 555, 555, 555, 575, 605, 605, 605, 629, 629, 629, 639, 639, 639, 640, 640, 640, 920, 926, 926, 926, 942, 942, 942, 944, 944, 944, 949, 949, 953, 954, 954, 954, 960, 960, 960, 1026, 1026, 1055, 1055, 1055], "frequencies_at_zone_boundary_cm-1": {"M": [40, 44, 54, 54, 57, 60, 60, 62, 73, 73, 78, 80, 87, 87, 90, 91, 110, 110, 115, 120, 123, 123, 130, 137, 137, 151, 151, 151, 156, 156, 157, 160, 169, 173, 182, 183, 183, 185, 185, 187, 188, 188, 189, 189, 189, 191, 194, 210, 210, 219, 219, 219, 219, 220, 226, 232, 237, 241, 241, 258, 260, 264, 272, 272, 280, 280, 294, 297, 300, 302, 302, 316, 320, 336, 336, 336, 337, 345, 345, 354, 354, 358, 358, 358, 447, 463, 466, 466, 466, 472, 477, 480, 482, 482, 486, 488, 542, 545, 550, 550, 562, 566, 603, 616, 616, 617, 623, 628, 628, 634, 642, 642, 654, 654, 921, 925, 928, 928, 930, 942, 946, 946, 949, 950, 951, 953, 953, 953, 954, 954, 962, 962, 1016, 1035, 1044, 1047, 1047, 1055], "X": [49, 49, 51, 51, 58, 58, 71, 71, 73, 73, 88, 88, 88, 88, 91, 91, 92, 92, 105, 105, 120, 120, 129, 129, 137, 137, 157, 157, 164, 164, 167, 167, 171, 171, 182, 182, 182, 182, 185, 185, 191, 191, 197, 197, 198, 198, 200, 200, 208, 208, 209, 209, 226, 226, 229, 229, 245, 245, 250, 250, 261, 261, 263, 263, 277, 277, 296, 296, 300, 300, 313, 313, 322, 322, 341, 341, 344, 344, 351, 351, 354, 354, 359, 359, 451, 451, 462, 462, 473, 473, 477, 477, 482, 482, 490, 490, 544, 544, 556, 556, 562, 562, 602, 602, 622, 622, 626, 626, 639, 639, 643, 643, 645, 645, 925, 925, 926, 926, 942, 942, 946, 946, 947, 947, 949, 949, 954, 954, 959, 959, 960, 960, 1019, 1019, 1047, 1047, 1055, 1055], "R": [56, 56, 56, 56, 56, 56, 63, 63, 63, 63, 86, 86, 86, 86, 86, 86, 123, 123, 123, 123, 123, 123, 129, 129, 129, 129, 139, 139, 166, 166, 166, 166, 166, 166, 175, 175, 185, 185, 185, 185, 185, 185, 197, 197, 197, 197, 197, 197, 218, 218, 218, 218, 218, 218, 238, 238, 238, 238, 238, 238, 271, 271, 271, 271, 271, 271, 305, 305, 305, 305, 305, 305, 338, 338, 338, 338, 338, 338, 339, 339, 355, 355, 355, 355, 464, 464, 464, 464, 464, 464, 483, 483, 483, 483, 483, 483, 551, 551, 551, 551, 551, 551, 621, 621, 621, 621, 621, 621, 628, 628, 628, 628, 663, 663, 928, 928, 928, 928, 928, 928, 951, 951, 951, 951, 951, 951, 952, 952, 952, 952, 961, 961, 1041, 1041, 1041, 1041, 1041, 1041]}, "dispersion_cm-1": {"(ζ, 0, 0)": {"ζ = 0": [0, 0, 0, 54, 54, 54, 67, 67, 70, 80, 80, 80, 89, 89, 91, 105, 105, 105, 115, 115, 116, 120, 120, 143, 143, 144, 145, 156, 156, 156, "…", 954, 954, 960, 960, 960, 1024, 1026, 1026, 1055, 1055, 1055], "ζ = 1/4*": [29, 29, 49, 54, 54, 54, 67, 67, 67, 83, 83, 83, 86, 86, 89, 99, 99, 104, 110, 114, 114, 118, "…", 1018, 1024, 1036, 1053, 1055, 1055], "ζ = 1/2": [49, 49, 51, 51, 58, 58, 71, 71, 73, 73, 88, 88, 89, 89, 91, 91, 92, 92, 105, 105, 120, 120, 129, 129, 137, 137, 157, 157, 164, 164, "…", 959, 959, 960, 960, 1019, 1019, 1047, 1047, 1055, 1055]}, "(ζ, ζ, 0)": {"ζ = 0": [0, 0, 0, 54, 54, 54, 67, 67, 70, 80, 80, 80, 89, 89, 91, 105, 105, 105, 115, 115, 116, 120, 120, 143, 143, 144, 145, 156, 156, 156, "…", 954, 954, 960, 960, 960, 1024, 1026, 1026, 1055, 1055, 1055], "ζ = 1/4*": [31, 38, 48, 55, 58, 61, 66, 66, 75, 80, 81, 81, 84, 86, 91, "…", 1031, 1031, 1052, 1054, 1055], "ζ = 1/2": [40, 44, 54, 54, 57, 60, 60, 62, 73, 73, 78, 80, 87, 87, 90, 91, 110, 110, 115, 120, "…", 1016, 1035, 1044, 1047, 1047, 1055]}, "(ζ, ζ, ζ)": {"ζ = 0": [0, 0, 0, 54, 54, 54, 67, 67, 70, 80, 80, 80, 89, 89, 91, 105, 105, 105, 115, 115, 116, 120, 120, 143, 143, 144, 145, 156, 156, 156, "…", 954, 954, 960, 960, 960, 1024, 1026, 1026, 1055, 1055, 1055], "ζ = 1/4*": [41, 41, 49, 49, 58, 62, 65, 65, 76, 76, 83, 83, 87, 90, 91, 91, 93, 110, 110, 119, 120, 126, 126, "…", 961, 1028, 1029, 1029, 1052, 1052, 1054], "ζ = 1/2": [56, 56, 56, 56, 56, 56, 63, 63, 63, 63, 86, 86, 86, 86, 86, 86, 123, 123, 123, 123, 123, 123, 129, 129, 129, 129, 139, 139, 166, 166, 166, 166, 166, 166, 175, 175, 185, 185, 185, 185, 185, 185, 197, 197, 197, 197, 197, 197, 218, 218, 218, 218, 218, 218, 238, 238, 238, 238, 238, 238, 271, 271, 271, 271, 271, 271, 305, 305, 305, 305, 305, 305, "…", 928, 928, 928, 928, 928, 928, 951, 951, 951, 951, 951, 951, 952, 952, 952, 952, 961, 961, 1041, 1041, 1041, 1041, 1041, 1041]}}, "density_of_states": {"bin_width_cm-1": 100, "percent_of_modes": [12, 22, 16, 11, 9, 4, 9, 0, 0, 13, 4]}, "mean_frequency_cm-1": 409, "mean_frequency_by_element_cm-1": {"Na": 188, "Ga": 259, "Si": 595, "O": 501, "Br": 77}, "debye_temperature_of_the_mean_frequency_K": 784, "widest_gap_cm-1": 257, "branch_groups": [{"branches": 84, "range_cm-1": [0, 374], "kinetic_energy_percent": {"O": 40, "Na": 28, "Ga": 18}}, {"branches": 12, "range_cm-1": [447, 494], "kinetic_energy_percent": {"O": 78, "Si": 14}}, {"branches": 6, "range_cm-1": [540, 575], "kinetic_energy_percent": {"O": 65, "Si": 21, "Ga": 14}}, {"branches": 12, "range_cm-1": [602, 663], "kinetic_energy_percent": {"O": 62, "Si": 28}}, {"branches": 18, "range_cm-1": [920, 962], "kinetic_energy_percent": {"O": 76, "Si": 23}}, {"branches": 6, "range_cm-1": [1016, 1055], "kinetic_energy_percent": {"O": 68, "Si": 32}}], "zero_point_energy_meV_per_atom": 76.0, "vibrational_free_energy_meV_per_atom": {"50 K": 76, "100 K": 74, "200 K": 63, "298 K": 46, "600 K": -42, "1000 K": -213}, "vibrational_entropy_J_per_K_mol_atoms": {"50 K": 1.9, "100 K": 6.0, "200 K": 14.0, "298 K": 20.5, "600 K": 34.7, "1000 K": 46.6}, "isochoric_heat_capacity_J_per_K_mol_atoms": {"50 K": 3.6, "100 K": 8.5, "200 K": 14.5, "298 K": 17.9, "600 K": 22.4, "1000 K": 23.9}, "isochoric_specific_heat_at_298_K_J_per_g_K": 0.627, "mean_on_site_force_constant_N_per_m": {"Na": 54, "Ga": 412, "Si": 747, "O": 326, "Br": 37}, "rms_displacement_along_one_axis_at_298_K_Å": {"Na": 0.132, "Ga": 0.086, "Si": 0.082, "O": 0.11, "Br": 0.157}, "rms_displacement_along_one_axis_at_0_K_Å": {"Na": 0.068, "Ga": 0.039, "Si": 0.043, "O": 0.061, "Br": 0.058}}, "structure": {"cell": {"a": 9.001}, "sites": [["Na", "8e", 0.181, 0.181, 0.181], ["Ga", "6c", 0.25, 0.5, 0], ["Si", "6d", 0.25, 0, 0.5], ["O", "24i", 0.0696, 0.365, 0.6518], ["Br", "2a", 0, 0, 0]], "relaxed_in": "r²SCAN", "starting_structure": "a calculated one from the Materials Project"}, "ground_state": {"method": "r²SCAN", "program": "dft", "energy_above_hull_meV_per_atom": 0, "magnetic_order": "none"}, "notes_on_the_results": {"notes": ["The optical frequencies at Γ are without the shift of the longitudinal modes, which takes none above the highest.", "The zone's boundary is listed only where a wave doubles the cell. The softest mode there has 52% of its kinetic energy on Br, 17% on O, 16% on Na and 10% on Ga. Br moves furthest."]}, "run_times": {"this_property": ["r²SCAN single point (46 atoms, 16 k-points): 30 s on 4 vCPUs (AMD EPYC).", "r²SCAN single point, 56 runs: from 14 s (46 atoms, 16 k-points) to 40 s (92 atoms, 8 k-points) on 16 vCPUs (AMD EPYC), summing to 23 min.", "r²SCAN DFPT permittivity and Born charges with their ground state (46 atoms, 3×3×3 k-mesh, further k-points of its own for the field's response): 32 s on 16 vCPUs (AMD EPYC).", "phonopy, phonon spectrum and thermal properties from given force constants (46 atoms): 5 s on 4 vCPUs (AMD EPYC).", "phonopy, phonon density of states from given force constants (46 atoms): 2 s on 4 vCPUs (AMD EPYC).", "phonopy, phonon dispersion from given force constants (46 atoms): 3 s on 4 vCPUs (AMD EPYC).", "Together these used 6.4 vCPU-hours."]}}